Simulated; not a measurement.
{"formula": "Sr2MgWO6", "space_group": "I4/m", "property": "point defect", "of": {"defect": "Li on Sr's site"}, "method": {"name": "DD-RSH-CAM supercell at one k-point, with the atoms held where r²SCAN left them after a search in PBEsol, and corrected for its size", "program": "VASP 6.6.1, with our DFT code for the band gap and the permittivities, and pydefect 0.10.1 for the correction", "known_error": "Four deep acceptors' levels were 0.4 to 1.2 eV deeper than measured."}, "notes": ["Charges from +3 to −1 were calculated, in a supercell of 60 atoms whose images lie 9.7 Å apart. There, at one mean-value k-point, away from Γ, VASP relaxed 15 defect structures with PBEsol, and then, with r²SCAN, the best at each charge that the defect held. A relaxation stops, often at its first step in the second functional, once it is predicted to gain under 4 meV more in the first or 8 meV in the second, and that gain is counted. One that runs out of steps may have up to 50 meV left. The size correction (after Kumagai and Oba) uses a static permittivity of 19 to 22 by axis.", "Only the nearest neighbours are listed, so longer bonds may be left out.", "The remaining notes are on the crystal's structure and ground state.", "In a wide-gap oxide of Ti, V, Nb, Ta, Mo or W, the gap in r²SCAN is typically 0 to 15% below the measured edge of absorption, by our tests."], "caution": "Some of these results are doubtful; see the notes after them.", "structure": {"cell": {"a": 5.57, "c": 7.971}, "sites": [["Sr", "4d", 0, 0.5, 0.25], ["Mg", "2a", 0, 0, 0], ["W", "2b", 0, 0, 0.5], ["O", "4e", 0, 0, 0.259], ["O", "8h", 0.2238, 0.2946, 0]], "relaxed_in": "r²SCAN", "starting_structure": "a calculated one from the Materials Project"}, "values": {"host_band_gap_eV": 5.75, "stable_charges": null, "transition_levels": [{"charges": "+2/-1", "above_valence_band_eV": null, "below_conduction_band_eV": null}]}, "ground_state": {"method": "r²SCAN", "program": "our DFT code", "energy_above_hull_meV_per_atom": 0, "magnetic_order": "none"}, "notes_on_the_results": {"notes": ["VASP then ran DD-RSH-CAM on four of the defect's structures and on the perfect cell, with the atoms held. Those are the states that were stable in r²SCAN or might become so, and the hybrid hasn't tested any other charge. The valence-band top is the perfect cell's highest level, moved by r²SCAN's step from its k-point to the true top, and the gap of 5.8 eV is DD-RSH-CAM's by our DFT code. These values leave out spin–orbit coupling, which narrows the ground state's gap by 0.02 eV. DD-RSH-CAM's share of exact exchange falls from 100% at short range to 25% at long range, which is the inverse of the crystal's electronic permittivity, and is half way between at 0.3 Å. Where a band edge is made of d levels whose shell isn't full, DD-RSH-CAM's gap can be far too wide: by 1 to 3 eV in the monoxides from MnO to NiO (Liu et al., 2020, J. Phys.: Condens. Matter 32, 015502). In our tests it is 0.7 eV too wide in TiO₂, whose shell is empty, and in LiCoO₂, whose cobalt has no moment, it is 6.5 eV where HSE06 gives 4.2.", "The study in r²SCAN has these doubts. The closed shell at a charge of +1 came out unstable beside a stable open one, from whose structure it wasn't started. So a lower form or spin of it may have been missed, and its energy and levels aren't settled. By this method a hole also traps itself in the perfect crystal, by 0.57 eV, so no more than the rest of its depth binds it to the defect. The hybrid ran only on its structures, so a level beside a charge of +1 isn't settled here either.", "As the Fermi level rises through the gap, the defect's charge seems to go from +2 to −1. (+2/−1) isn't settled, and came out 1.75 eV above the valence-band top and 4.00 eV below the conduction-band bottom. It takes more than one electron at once, but there the charge +1 lies 0.02 eV higher and 0 lies 0.01 eV higher, so near that a negative U isn't shown.", "Counting from the valence-band top, the study from r²SCAN's energies, in HSE06's gap of 4.5 eV, has (+2/0) at 0.76 eV; (0/−1) at 0.88 eV. That puts (+2/0) 3.70 eV and (0/−1) 3.58 eV below HSE06's conduction-band bottom. That study's energy at a charge of 0 isn't plain r²SCAN's, whose self-interaction tends to spread a carrier. The trapped hole's energy is taken from its orbital, as calculated in the same structure without that carrier. Not all of that study's levels are settled.", "At a charge of −1, it has 6 O at 1.99 to 2.92 Å, where Sr had 12 O at 2.61 to 3.01 Å (of which 6 O are now 3.08 to 3.70 Å away), and lies 0.9 Å off the site. At a charge of +2, with one unpaired electron and 84% of the atoms' spin on two O, it has 7 O at 2.03 to 2.84 Å, where Sr had 12 O at 2.61 to 3.01 Å (of which 5 O are now 3.02 to 3.58 Å away), and lies 0.8 Å off the site, and one O atom has moved 1.6 Å off its site, and two O have formed a bond of 1.41 Å.", "At a charge of +2, DD-RSH-CAM leaves a force of 3.7 eV/Å, net of any in the perfect cell, on an atom, so that state might gain up to some tenths of an eV by relaxing. With self-interaction taken out, the study in r²SCAN traps a hole 0.88 eV from the valence-band top, at a charge of 0. Methods can differ by half an eV or more on such a carrier, even on one structure."]}, "run_times": {"this_property": ["Our DFT code, r²SCAN DFPT permittivity and Born charges with their ground state (10 atoms, 4×4×4 k-mesh, further k-points of its own for the field's response): 18 s on 4 vCPUs (AMD EPYC).", "Our DFT code, RPA@r²SCAN dielectric matrix at one q-point with its ground state (10 atoms, 4 k-points, 1,110 empty bands, 150 eV screening cutoff): 10 s on 16 vCPUs (AMD EPYC).", "Our DFT code, DD-RSH-CAM single point (10 atoms, 4×4×4 k-mesh): 18 s on 16 vCPUs (AMD EPYC).", "Our DFT code, DD-RSH-CAM's screened stand-in single point with band energies (10 atoms, 4×4×4 k-mesh, bands at 5 k-points): 45 s on 16 vCPUs (AMD EPYC).", "Our DFT code, HSE06 single point with band energies (10 atoms, 4×4×4 k-mesh, bands at 5 k-points): 20 s on 16 vCPUs (AMD EPYC).", "Our DFT code, r²SCAN single point with band energies (10 atoms, 6×6×6 k-mesh, bands at 4 k-points): 6 s on 4 vCPUs (AMD EPYC).", "Our DFT code, r²SCAN DFPT Γ-point phonons, permittivity and Born charges with their ground state (10 atoms, 4×4×4 k-mesh, further k-points of its own for the field's response): 9 s on 16 vCPUs (AMD EPYC).", "pydefect, finite-size charge corrections, 32 runs: 2 to 3 s each on 4 vCPUs, summing to 77 s.", "Its runs, timed or not, include those on the perfect crystal, and the semilocal search for the defect's structures."]}}